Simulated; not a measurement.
{"formula": "Na2CeTiCl8", "space_group": "P2/m", "property": "electric field gradients and quadrupole couplings", "method": {"name": "r²SCAN+U+rVV10 (U = 1.4 eV on Ti)", "program": "dft", "known_error": "In our tests on 74 crystals, none a known magnet or with a U, 83 quadrupole couplings lay typically 10% from the measured ones, but small ones can be far off, and in four salts with nearly degenerate d orbitals Fe's Mössbauer splittings were mostly 1.6 to 3 times too large."}, "notes": ["The gradients are for atoms at rest. Vzz is the tensor's principal value of largest size. A coupling is the size of eQVzz/h, for the isotope's tabulated quadrupole moment Q (Stone, IAEA, INDC(NDS)-0833, 2021). A site's number counts its element's sites in the structure's order.", "Spin–orbit coupling is left out, which can move the gradients at and beside Ce. In our tests it moved some heavy elements' by next to nothing, and Bi's in Bi₂Se₃ by over half.", "The gradients are those of the magnetic state, whose order, uneven filling of the orbitals or slight distortion can give a site a gradient or an asymmetry that the structure's symmetry forbids. Where it makes a site's atoms differ, the largest is given. An NQR line leaves out the hyperfine field of that order, which would split it.", "The remaining notes are on the crystal's structure and ground state.", "r²SCAN leaves the 4f electron of trivalent Ce at the Fermi level, which can make an insulator a metal. A partly filled 4f shell has several states in r²SCAN, and a calculation can end in one that is up to 0.1 eV per atom above the lowest.", "Beside the open 4f shell of trivalent Ce, Eu or Yb, the gap in r²SCAN+U+rVV10 usually opens at the 4f levels, and was 4 to 8 times too narrow in our tests on five oxides.", "r²SCAN+U+rVV10 can choose the wrong magnetic order, or give one to a crystal that really has none."], "caution": "Some of these results are doubtful; see the notes after them.", "values": {"sites": {"Na": {"Vzz_1e21_V_per_m2": 0.35, "asymmetry": 0.35, "isotope": "23Na", "quadrupole_coupling_size_MHz": 0.888, "highest_NQR_line_MHz": 0.453}, "Ce": {"Vzz_1e21_V_per_m2": null}, "Ti": {"Vzz_1e21_V_per_m2": 4.89, "asymmetry": 0.13, "isotope": "49Ti", "quadrupole_coupling_size_MHz": 29.2, "highest_NQR_line_MHz": 6.25}, "Cl1": {"Vzz_1e21_V_per_m2": 2.09, "asymmetry": 0.79, "Vzz_axis": "towards a neighbouring Ce", "isotope": "35Cl", "quadrupole_coupling_size_MHz": 4.12, "highest_NQR_line_MHz": 2.26}, "Cl2": {"Vzz_1e21_V_per_m2": 8.69, "asymmetry": 0.26, "Vzz_axis": "towards a neighbouring Ti", "isotope": "35Cl", "quadrupole_coupling_size_MHz": 17.2, "highest_NQR_line_MHz": 8.69}, "Cl3": {"Vzz_1e21_V_per_m2": 6.76, "asymmetry": 0.94, "Vzz_axis": "towards a neighbouring Ti", "isotope": "35Cl", "quadrupole_coupling_size_MHz": 13.4, "highest_NQR_line_MHz": 7.61}}}, "structure": {"cell": {"a": 6.121, "b": 7.997, "c": 6.351, "beta": 91.77}, "sites": [["Na", "2i", 0, 0.2622, 0], ["Ce", "1g", 0.5, 0, 0.5], ["Ti", "1h", 0.5, 0.5, 0.5], ["Cl", "2m", 0.2376, 0, 0.1524], ["Cl", "2n", 0.2715, 0.5, 0.1918], ["Cl", "4o", 0.2694, 0.2766, 0.6519]], "relaxed_in": "r²SCAN+U+rVV10 (U = 1.4 eV on Ti)", "starting_structure": "a calculated one from the Alexandria database"}, "ground_state": {"method": "r²SCAN+U+rVV10", "program": "dft", "energy_above_hull_meV_per_atom": 47, "magnetic_order": "ferromagnetic", "kind_of_order_is_decided_in_this_method": false}, "notes_on_the_results": {"notes": ["In 10²¹ V/m², Vzz comes out as +13.2 (asymmetry 0.72) at Ce. That isn't given as a value, since the f shell may be partly filled, and this calculation can't be relied on for which of its orbitals are filled.", "By Löwdin's projections, Cl1's p orbital along the axis of Vzz holds 1.80 electrons, and the two across it 1.89 each on average; Cl2's p orbital along the axis of Vzz holds 1.77 electrons, and the two across it 1.90 each on average; Cl3's p orbital along the axis of Vzz holds 1.77 electrons, and the two across it 1.86 each on average. These counts move charge from anions to cations, so they compare only between sites with like neighbours, and to about 0.03 electron. In our tests an imbalance of under 0.2 electron followed the gradient poorly.", "Where the asymmetry is near 1, Vzz's sign and axis say little.", "The remaining notes are on the crystal's structure and ground state.", "The magnetic order is undecided, since the lowest states are too close to rank with confidence.", "The electrons with a U may settle in several states, and this is the lowest that a search found in this cell."]}, "run_times": {"this_property": ["r²SCAN+U+rVV10 single point with electric field gradients (12 atoms, 144 k-points, spin-polarised): 35 s on 16 vCPUs (AMD EPYC).", "r²SCAN+U+rVV10 single point (12 atoms, 144 k-points, spin-polarised): 92 s on 16 vCPUs (Intel Xeon).", "Together these used 34 vCPU-minutes."]}}